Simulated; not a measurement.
{"material": "VPt₂ on β-Ga₂O₃(010)", "family": "contacts to zinc oxide and gallium oxide", "design": {"semiconductor": "beta-Ga2O3", "face": "(010)", "contact": "VPt2"}, "name": "VPt₂ on β-Ga₂O₃(010)", "semiconductor": "beta-Ga2O3", "semiconductor_face": "(010)", "contact": "VPt2", "contact_structure": "relaxed from COD 1538092", "contact_space_group": "Immm", "spin": "none, so any magnetic order is left out", "terminating_element": null, "segregated_element": null, "method": "Periodic cells of alternating semiconductor and contact, each with two interfaces and its own orientation of the contact, which takes the strain. The learned potential PET-MAD chose each cell's endings and arrangement. The DFT code then relaxed all but the semiconductor's middle in r²SCAN (PAW, 480 eV). A barrier joins r²SCAN's Fermi level to the bulk's HSE06 band edges through the electrostatic potential in that middle. It and the interface energy are means of the cell's two interfaces. The interface energy is against the bulk semiconductor and the strained contact, whose strain energy is the learned potential's, at the chemical potentials given, which are in the middle of any range that is left free, and against the pure element for any added atoms. That with no reservoir has each cell at the potentials that favour it least, of those that the two crystals allow. A relaxation has settled once its forces are under 0.12 eV/Å and the next step promises under 0.03 eV, or once they are under 0.35 eV/Å and two steps have gained under 0.03 eV.", "check_against_measurements": {"summary": "This method failed its comparison with measurements on such contacts. Against published electron barriers of 28 contacts on ZnO and β-Ga₂O₃, it was 0.57 eV off (root mean square), and 0.28 eV too low on average. The difference between two contacts was 0.75 eV off, which is worse than the 0.25 eV of predicting none, as it makes barriers vary with the metal far more than measured ones do. Compounds and interface energies are unchecked. That comparison came before the search was made to favour stoichiometric faces, and a rerun of most of its cases was still worse than predicting none. The calculated gaps of ZnO and β-Ga₂O₃ are only 2.50 and 4.19 eV, against a measured 3.35 (as quoted in Allen's thesis, University of Canterbury, 2008) and 4.88 (as quoted by Mock et al., Physical Review B 96, 245205, 2017), so hole barriers are probably too low. So these values are this method's, and aren't known to be a real contact's.", "properties": {}}, "notes": ["with one cell, the barrier is that of the arrangement found, and another search could give a different one", "every interface is clean and at 0 K; the search lets the outer 3 to 4 Å of each crystal mix, which for a reactive metal can take up most or all of the contact, as that may be only 11 Å thick", "the search is short and can miss the lowest arrangement, and the barriers have no image lowering or band bending", "the k-mesh is shifted to leave out the zone's centre, so states at a band's very edge aren't sampled; a negative barrier means that the Fermi level lies in the band, and its size is rough", "in choosing the cells, any more or less O than a stoichiometric face has was priced at whichever end of the semiconductor's range of chemical potentials favours it least"], "caution": "Some of these results are doubtful; see the notes after them.", "electron_barrier_eV": 0.38, "hole_barrier_eV": 3.8, "hse06_band_gap_eV": 4.19, "interface_energy_J_per_m2": 0.88, "interface_energy_with_no_reservoir_J_per_m2": 1.71, "values_are": "means over the cells", "cells_without_a_result": 0, "barrier_standard_error_eV": 0.27, "barrier_standard_error_is": "from the 0.27 eV by which such a contact's cells usually scatter", "chemical_potentials_against_the_elements_eV": {"Ga": -2.61, "O": -1.74, "V": -0.9, "Pt": -0.45}, "cells": [{"contact_face": "(001)", "contact_strains_percent": [6.7, 4.5], "area_angstrom2": 69.1, "formula": "Ga59O90Pt36V23", "electron_barrier_eV": 0.38, "hole_barrier_eV": 3.8, "interface_energy_J_per_m2": 0.88, "rough_electron_barriers_at_the_semiconductors_upper_and_lower_faces_from_the_field_in_its_middle_eV": [0.56, 0.2], "k_mesh": [6, 2, 1], "largest_force_eV_per_angstrom": 0.119, "relaxation_settled": true, "thickest_mixed_layer_angstrom": 0.0, "contact_atoms": 59, "contact_atoms_over_3.6_angstrom_from_the_semiconductors": 36, "structure_from_the_learned_potential": {"lattice_angstrom": [[5.808, 0.0, 0.0], [2.884, 11.902, 0.0], [1.434, 5.948, 35.808]], "species": ["Pt", "Pt", "Pt", "Pt", "Pt", "Pt", "Pt", "Pt", "Pt", "Pt", "Pt", "Pt", "V", "V", "V", "V", "V", "V", "V", "O", "O", "Ga", "O", "O", "Ga", "Ga", "O", "O", "O", "O", "O", "O", "Ga", "Ga", "O", "O", "Ga", "Ga", "Ga", "Ga", "O", "O", "O", "O", "O", "O", "Ga", "Ga", "O", "O", "O", "O", "O", "O", "Ga", "Ga", "Ga", "Ga", "Ga", "Ga", "Ga", "Ga", "O", "O", "O", "O", "O", "O", "Ga", "Ga", "Ga", "Ga", "O", "O", "O", "O", "O", "O", "Ga", "Ga", "Ga", "Ga", "O", "O", "O", "O", "O", "O", "Ga", "Ga", "Ga", "Ga", "O", "O", "O", "O", "O", "O", "Ga", "Ga", "Ga", "Ga", "O", "O", "O", "O", "O", "O", "Ga", "Ga", "Ga", "Ga", "O", "O", "O", "O", "O", "O", "Ga", "Ga", "Ga", "Ga", "O", "O", "O", "O", "O", "O", "Ga", "Ga", "Ga", "Ga", "O", "O", "O", "O", "O", "O", "Ga", "Ga", "Ga", "Ga", "O", "O", "O", "O", "O", "O", "Ga", "Ga", "Ga", "Ga", "O", "O", "O", "O", "O", "O", "O", "O", "Ga", "Ga", "O", "O", "O", "O", "Ga", "Ga", "V", "V", "V", "V", "Pt", "Pt", "Pt", "Pt", "Pt", "Pt", "Pt", "Pt", "Pt", "Pt", "Pt", "Pt", "V", "V", "V", "V", "V", "V", "Pt", "Pt", "Pt", "Pt", "Pt", "Pt", "Pt", "Pt", "Pt", "Pt", "Pt", "Pt", "V", "V", "V", "V", "V", "V"], "cartesian_positions_angstrom": [[7.226, 9.889, -16.179], [1.477, 2.005, -16.178], [1.449, 5.948, -16.175], [4.352, 5.947, -16.172], [4.353, 2.008, -16.153], [4.351, 9.892, -16.154], [0.007, 0.0, -14.863], [5.824, 3.983, -14.705], [2.88, 7.92, -14.708], [2.912, -0.001, -14.701], [5.791, 7.95, -14.592], [2.911, 3.947, -14.589], [4.344, 5.949, -13.664], [7.252, 5.949, -13.66], [1.36, 1.938, -13.623], [7.337, 9.96, -13.621], [4.513, 1.921, -13.572], [4.185, 9.971, -13.574], [8.686, 11.899, -12.312], [2.872, 5.988, -12.197], [5.819, 5.919, -12.196], [2.898, -0.001, -12.162], [5.905, 1.93, -12.11], [2.79, 9.965, -12.109], [3.007, 3.967, -12.092], [5.684, 7.935, -12.092], [5.941, 9.924, -12.059], [2.755, 1.981, -12.06], [7.228, 11.871, -10.748], [1.464, 0.03, -10.745], [1.579, 3.918, -10.694], [7.113, 7.982, -10.693], [5.793, 4.879, -10.67], [2.898, 7.022, -10.667], [4.188, 4.012, -10.616], [4.503, 7.89, -10.618], [1.362, 1.985, -10.535], [7.332, 9.914, -10.534], [4.35, 1.073, -9.206], [4.342, 10.827, -9.204], [2.776, 2.074, -9.146], [5.916, 9.826, -9.146], [5.85, 5.892, -9.138], [2.845, 6.009, -9.136], [5.937, 1.982, -9.113], [2.755, 9.918, -9.11], [3.003, 4.088, -9.048], [5.689, 7.812, -9.049], [4.311, 0.058, -7.661], [4.384, 11.843, -7.661], [7.105, 8.022, -7.637], [1.586, 3.877, -7.638], [4.204, 3.991, -7.582], [4.488, 7.909, -7.584], [5.814, 4.866, -7.59], [2.877, 7.035, -7.589], [7.326, 10.031, -7.561], [1.364, 1.869, -7.562], [4.343, 10.841, -6.085], [4.348, 1.061, -6.086], [2.986, 4.063, -6.035], [5.705, 7.838, -6.036], [2.737, 9.948, -6.095], [5.954, 1.952, -6.096], [5.925, 9.844, -6.116], [2.765, 2.056, -6.116], [2.839, 5.994, -6.091], [5.857, 5.908, -6.092], [5.802, 4.873, -4.557], [2.89, 7.029, -4.557], [7.328, 10.013, -4.557], [1.364, 1.888, -4.557], [4.192, 3.996, -4.557], [4.5, 7.906, -4.557], [1.58, 3.888, -4.557], [7.111, 8.013, -4.557], [4.309, 0.045, -4.557], [4.382, 11.857, -4.557], [4.339, 10.824, -3.038], [4.352, 1.078, -3.038], [2.982, 4.062, -3.038], [5.709, 7.839, -3.038], [2.729, 9.947, -3.038], [5.962, 1.955, -3.038], [5.926, 9.839, -3.038], [2.766, 2.062, -3.038], [2.847, 5.996, -3.038], [5.844, 5.906, -3.038], [5.802, 4.873, -1.519], [2.89, 7.029, -1.519], [7.328, 10.013, -1.519], [1.364, 1.888, -1.519], [4.192, 3.996, -1.519], [4.5, 7.906, -1.519], [1.58, 3.888, -1.519], [7.111, 8.013, -1.519], [4.309, 0.045, -1.519], [4.382, 11.857, -1.519], [4.339, 10.824, 0.0], [4.352, 1.078, 0.0], [2.982, 4.062, 0.0], [5.709, 7.839, 0.0], [2.729, 9.947, 0.0], [5.962, 1.955, 0.0], [5.926, 9.839, 0.0], [2.766, 2.062, 0.0], [2.847, 5.996, 0.0], [5.844, 5.906, 0.0], [5.802, 4.873, 1.519], [2.89, 7.029, 1.519], [7.328, 10.013, 1.519], [1.364, 1.888, 1.519], [4.192, 3.996, 1.519], [4.5, 7.906, 1.519], [1.58, 3.888, 1.519], [7.111, 8.013, 1.519], [4.309, 0.045, 1.519], [4.382, 11.857, 1.519], [4.339, 10.824, 3.038], [4.352, 1.078, 3.038], [2.982, 4.062, 3.038], [5.709, 7.839, 3.038], [2.729, 9.947, 3.038], [5.962, 1.955, 3.038], [5.926, 9.839, 3.038], [2.766, 2.062, 3.038], [2.847, 5.996, 3.038], [5.844, 5.906, 3.038], [5.802, 4.873, 4.557], [2.89, 7.029, 4.557], [7.328, 10.013, 4.557], [1.364, 1.888, 4.557], [4.192, 3.996, 4.557], [4.5, 7.906, 4.557], [1.58, 3.888, 4.557], [7.111, 8.013, 4.557], [4.309, 0.045, 4.557], [4.382, 11.857, 4.557], [4.337, 10.839, 6.113], [4.353, 1.062, 6.114], [2.974, 4.072, 6.029], [5.718, 7.83, 6.029], [2.735, 9.935, 6.079], [5.955, 1.967, 6.078], [5.925, 9.852, 6.079], [2.766, 2.049, 6.08], [2.84, 6.011, 6.1], [5.855, 5.892, 6.099], [1.375, 1.806, 7.526], [7.316, 10.096, 7.527], [2.854, 7.09, 7.586], [5.838, 4.813, 7.586], [4.219, 3.979, 7.56], [4.474, 7.922, 7.562], [7.072, 8.027, 7.606], [1.62, 3.876, 7.606], [4.337, 11.804, 7.697], [4.357, 0.098, 7.7], [2.754, 1.99, 8.995], [5.937, 9.912, 8.996], [3.05, 3.903, 9.012], [5.645, 8.0, 9.013], [2.777, 9.864, 9.076], [5.918, 2.04, 9.076], [5.826, 5.871, 9.109], [2.862, 6.033, 9.11], [4.347, 10.993, 9.433], [4.35, 0.91, 9.436], [1.348, 2.021, 10.466], [7.351, 9.878, 10.466], [1.441, 5.948, 10.501], [4.346, 5.949, 10.518], [2.908, 0.003, 11.388], [2.889, 11.902, 11.45], [2.844, 4.007, 11.483], [5.859, 7.89, 11.487], [5.82, 4.002, 11.614], [2.878, 7.9, 11.612], [4.341, 1.977, 12.944], [4.359, 9.93, 12.943], [7.242, 9.969, 12.961], [1.461, 1.936, 12.96], [4.351, 5.952, 13.016], [1.45, 5.948, 13.044], [5.773, 7.958, 14.323], [2.905, 7.94, 14.311], [2.888, 11.9, 14.287], [5.794, 3.958, 14.31], [5.791, 11.899, 14.273], [2.926, 3.941, 14.323], [4.346, 5.948, 15.665], [1.442, 5.949, 15.675], [7.24, 9.918, 15.623], [4.354, 1.965, 15.608], [4.342, 9.929, 15.608], [1.453, 1.977, 15.622], [5.792, 7.95, 16.989], [2.894, 7.952, 16.973], [2.885, 11.899, 16.969], [5.8, 3.945, 16.973], [5.789, 11.899, 16.969], [2.902, 3.946, 16.989], [7.242, 9.915, 18.292], [4.341, 9.925, 18.273], [1.451, 1.976, 18.292], [1.443, 5.945, 18.273], [4.351, 1.966, 18.273], [4.346, 5.946, 18.318]]}, "structure_relaxed_in_r2scan": {"lattice_angstrom": [[5.808, 0.0, 0.0], [2.884, 11.902, 0.0], [1.441, 5.95, 35.828]], "species": ["Pt", "Pt", "Pt", "Pt", "Pt", "Pt", "Pt", "Pt", "Pt", "Pt", "Pt", "Pt", "V", "V", "V", "V", "V", "V", "V", "O", "O", "Ga", "O", "O", "Ga", "Ga", "O", "O", "O", "O", "O", "O", "Ga", "Ga", "O", "O", "Ga", "Ga", "Ga", "Ga", "O", "O", "O", "O", "O", "O", "Ga", "Ga", "O", "O", "O", "O", "O", "O", "Ga", "Ga", "Ga", "Ga", "Ga", "Ga", "Ga", "Ga", "O", "O", "O", "O", "O", "O", "Ga", "Ga", "Ga", "Ga", "O", "O", "O", "O", "O", "O", "Ga", "Ga", "Ga", "Ga", "O", "O", "O", "O", "O", "O", "Ga", "Ga", "Ga", "Ga", "O", "O", "O", "O", "O", "O", "Ga", "Ga", "Ga", "Ga", "O", "O", "O", "O", "O", "O", "Ga", "Ga", "Ga", "Ga", "O", "O", "O", "O", "O", "O", "Ga", "Ga", "Ga", "Ga", "O", "O", "O", "O", "O", "O", "Ga", "Ga", "Ga", "Ga", "O", "O", "O", "O", "O", "O", "Ga", "Ga", "Ga", "Ga", "O", "O", "O", "O", "O", "O", "Ga", "Ga", "Ga", "Ga", "O", "O", "O", "O", "O", "O", "O", "O", "Ga", "Ga", "O", "O", "O", "O", "Ga", "Ga", "V", "V", "V", "V", "Pt", "Pt", "Pt", "Pt", "Pt", "Pt", "Pt", "Pt", "Pt", "Pt", "Pt", "Pt", "V", "V", "V", "V", "V", "V", "Pt", "Pt", "Pt", "Pt", "Pt", "Pt", "Pt", "Pt", "Pt", "Pt", "Pt", "Pt", "V", "V", "V", "V", "V", "V"], "cartesian_positions_angstrom": [[7.206, 9.856, -16.205], [1.489, 2.044, -16.205], [1.444, 5.95, -16.214], [4.348, 5.95, -16.205], [4.37, 2.054, -16.185], [4.325, 9.847, -16.184], [0.001, -0.0, -14.884], [5.838, 4.004, -14.755], [2.857, 7.897, -14.755], [2.906, -0.0, -14.77], [5.772, 8.01, -14.548], [2.923, 3.89, -14.548], [4.346, 5.95, -13.691], [7.251, 5.951, -13.682], [1.311, 1.874, -13.624], [7.384, 10.025, -13.624], [4.563, 1.862, -13.58], [4.132, 10.041, -13.578], [8.694, 11.9, -12.272], [2.86, 5.994, -12.188], [5.833, 5.906, -12.188], [2.905, -0.001, -12.224], [5.882, 1.963, -12.069], [2.812, 9.935, -12.068], [3.037, 3.93, -12.094], [5.656, 7.969, -12.094], [5.984, 9.939, -11.995], [2.71, 1.961, -11.994], [7.241, 11.87, -10.699], [1.453, 0.03, -10.698], [1.598, 3.925, -10.629], [7.095, 7.975, -10.628], [5.809, 4.882, -10.673], [2.883, 7.019, -10.673], [4.205, 4.008, -10.596], [4.487, 7.892, -10.596], [1.352, 1.977, -10.536], [7.341, 9.923, -10.536], [4.35, 1.076, -9.21], [4.342, 10.824, -9.209], [2.775, 2.076, -9.09], [5.918, 9.824, -9.09], [5.844, 5.89, -9.122], [2.848, 6.01, -9.121], [5.937, 1.992, -9.079], [2.756, 9.908, -9.079], [3.001, 4.088, -9.076], [5.692, 7.813, -9.075], [4.312, 0.059, -7.644], [4.38, 11.842, -7.644], [7.103, 8.014, -7.588], [1.589, 3.888, -7.588], [4.197, 4.008, -7.573], [4.495, 7.894, -7.573], [5.812, 4.87, -7.595], [2.88, 7.032, -7.595], [7.323, 10.031, -7.577], [1.37, 1.87, -7.577], [4.34, 10.839, -6.099], [4.352, 1.062, -6.1], [2.982, 4.062, -6.066], [5.71, 7.839, -6.066], [2.728, 9.96, -6.074], [5.964, 1.942, -6.074], [5.926, 9.848, -6.075], [2.766, 2.053, -6.075], [2.843, 5.996, -6.075], [5.849, 5.906, -6.075], [5.802, 4.873, -4.557], [2.89, 7.029, -4.557], [7.328, 10.013, -4.557], [1.364, 1.888, -4.557], [4.192, 3.996, -4.557], [4.5, 7.906, -4.557], [1.58, 3.888, -4.557], [7.111, 8.013, -4.557], [4.309, 0.045, -4.557], [4.382, 11.857, -4.557], [4.339, 10.824, -3.038], [4.352, 1.078, -3.038], [2.982, 4.062, -3.038], [5.709, 7.839, -3.038], [2.729, 9.947, -3.038], [5.962, 1.955, -3.038], [5.926, 9.839, -3.038], [2.766, 2.062, -3.038], [2.847, 5.996, -3.038], [5.844, 5.906, -3.038], [5.802, 4.873, -1.519], [2.89, 7.029, -1.519], [7.328, 10.013, -1.519], [1.364, 1.888, -1.519], [4.192, 3.996, -1.519], [4.5, 7.906, -1.519], [1.58, 3.888, -1.519], [7.111, 8.013, -1.519], [4.309, 0.045, -1.519], [4.382, 11.857, -1.519], [4.339, 10.824, 0.0], [4.352, 1.078, 0.0], [2.982, 4.062, 0.0], [5.709, 7.839, 0.0], [2.729, 9.947, 0.0], [5.962, 1.955, 0.0], [5.926, 9.839, 0.0], [2.766, 2.062, 0.0], [2.847, 5.996, 0.0], [5.844, 5.906, 0.0], [5.802, 4.873, 1.519], [2.89, 7.029, 1.519], [7.328, 10.013, 1.519], [1.364, 1.888, 1.519], [4.192, 3.996, 1.519], [4.5, 7.906, 1.519], [1.58, 3.888, 1.519], [7.111, 8.013, 1.519], [4.309, 0.045, 1.519], [4.382, 11.857, 1.519], [4.339, 10.824, 3.038], [4.352, 1.078, 3.038], [2.982, 4.062, 3.038], [5.709, 7.839, 3.038], [2.729, 9.947, 3.038], [5.962, 1.955, 3.038], [5.926, 9.839, 3.038], [2.766, 2.062, 3.038], [2.847, 5.996, 3.038], [5.844, 5.906, 3.038], [5.802, 4.873, 4.557], [2.89, 7.029, 4.557], [7.328, 10.013, 4.557], [1.364, 1.888, 4.557], [4.192, 3.996, 4.557], [4.5, 7.906, 4.557], [1.58, 3.888, 4.557], [7.111, 8.013, 4.557], [4.309, 0.045, 4.557], [4.382, 11.857, 4.557], [4.34, 10.843, 6.13], [4.352, 1.059, 6.13], [2.976, 4.067, 6.053], [5.716, 7.835, 6.053], [2.732, 9.951, 6.062], [5.96, 1.951, 6.062], [5.927, 9.861, 6.05], [2.765, 2.041, 6.05], [2.844, 6.01, 6.082], [5.848, 5.892, 6.081], [1.369, 1.812, 7.539], [7.323, 10.09, 7.539], [2.847, 7.092, 7.582], [5.845, 4.81, 7.581], [4.223, 3.977, 7.544], [4.47, 7.925, 7.545], [7.064, 8.032, 7.569], [1.629, 3.871, 7.569], [4.332, 11.811, 7.693], [4.36, 0.091, 7.693], [2.757, 1.981, 8.977], [5.935, 9.92, 8.977], [3.068, 3.896, 9.025], [5.625, 8.005, 9.025], [2.774, 9.841, 9.056], [5.918, 2.059, 9.056], [5.846, 5.832, 9.096], [2.847, 6.07, 9.097], [4.331, 10.983, 9.443], [4.362, 0.918, 9.443], [1.344, 2.018, 10.468], [7.349, 9.882, 10.468], [1.442, 5.949, 10.516], [4.348, 5.949, 10.522], [2.907, -0.001, 11.383], [2.887, 11.901, 11.421], [2.85, 4.0, 11.479], [5.847, 7.9, 11.478], [5.822, 3.983, 11.624], [2.875, 7.916, 11.624], [4.326, 1.988, 12.95], [4.371, 9.912, 12.95], [7.243, 9.985, 12.946], [1.454, 1.915, 12.946], [4.351, 5.951, 13.007], [1.447, 5.949, 13.053], [5.778, 7.957, 14.324], [2.905, 7.949, 14.292], [2.886, 11.901, 14.287], [5.791, 3.951, 14.292], [5.79, 11.901, 14.283], [2.918, 3.942, 14.324], [4.346, 5.95, 15.668], [1.441, 5.95, 15.688], [7.227, 9.922, 15.626], [4.367, 1.975, 15.627], [4.327, 9.925, 15.627], [1.468, 1.977, 15.626], [5.782, 7.946, 16.968], [2.879, 7.948, 16.95], [2.885, 11.901, 16.945], [5.815, 3.952, 16.951], [5.789, 11.901, 16.944], [2.911, 3.954, 16.968], [7.252, 9.923, 18.323], [4.352, 9.93, 18.268], [1.442, 1.976, 18.323], [1.443, 5.95, 18.265], [4.342, 1.97, 18.268], [4.347, 5.95, 18.336]]}}], "notes_on_the_results": {"notes": ["in cell 1 one or more of the contact's atoms have at least four O neighbours, as in their oxide, which the mixed layer's thickness can miss; the barrier is that of this reacted interface", "at electron barriers under 0.31 eV the Fermi level is inside r²SCAN's own conduction band, whose electrons may hold the barrier up", "the search could add or remove atoms at the chemical potentials given, as if from a reservoir, and the interface energy includes what that gained; had the two crystals been their only source, with pure elements left over, the same cells would give 1.71 J/m², or less if those elements reacted in turn", "the valence edge is the highest level on the k-mesh, without spin–orbit coupling, so the gap and the hole barrier may be a little over this method's converged values"]}, "run_times": ["structure search with the learned potential PET-MAD (208 atoms): 1,079 s on 16 vCPUs (AMD EPYC).", "r²SCAN relaxation (208 atoms): 443 s on 16 vCPUs (Intel Xeon).", "r²SCAN single point (208 atoms): 1,482 s on 16 vCPUs (Intel Xeon)."]}